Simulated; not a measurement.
{"reaction": "Ir(iPr-amd)(CO)2 + H2 → IrH(CO)2 + HiPr-amd", "what": "Exchange of iPr-amd in dicarbonyl(N,N'-diisopropylacetamidinato)iridium with H2, in the gas", "ligands": {"iPr-amd": "N,N'-diisopropylacetamidinato", "CO": "carbonyl"}, "about": "Each species is calculated as one uncharged molecule in vacuum, in its lowest form found, whatever its form in a real solid, liquid or vapour. Molecules are chosen to fill series, and some have never been made.", "series": ["Exchange of X in Ir(CO)2X with H2, in the gas"], "method": {"program": "The DFT code, in Gaussian basis sets, with all electrons and scalar relativity (X2C).", "structures": "Shapes, conformers and spins were searched with the learned potential OrbMol-v2. The lowest few of each spin were then relaxed in PBE0-D3(BJ), which also gave the harmonic vibrations. That used x2c-TZVPPall on C and H, and the energies' basis on other atoms.", "energies": "Single points on those structures, each with a search for lower electronic states, in x2c-TZVPPall (quadruple zeta from K on) with added diffuse functions, and with no counterpoise correction. Open shells are unrestricted, and so is a singlet where that lowers it. Each species has the spin that is lowest in ωB97M-V, which is the main method. ωB97M(2) is a double hybrid. Its second-order term can fail badly for a partly filled d shell, above all in the first row.", "CCSD(T)": "On restricted Hartree–Fock orbitals, in x2c-TZVPPall, plus MP2's change on going to x2c-QZVPPall with added diffuse functions. Hf to Hg instead have cc-pwCVTZ-PP and cc-pwCVQZ-PP, with core potentials. The valence is correlated, with any shells just under it, and the rest is frozen. It isn't extrapolated to a complete basis.", "thermal_terms": "An ideal gas at 1 bar, of rigid rotors with PBE0-D3(BJ)'s unscaled harmonic vibrations. The entropy of modes under about 100 cm⁻¹ is damped by Grimme's formula. Only one conformer counts, so entropies and free energies of floppy molecules are rough. All the methods share these terms, and the spin–orbit shift.", "charges_and_bond_orders": "Intrinsic charges and spin populations come from the DFT code's own form of intrinsic atomic orbitals, and bond orders are Wiberg–Mayer indices in similar orbitals.", "spin_orbit_coupling": "Its shift is that of self-consistent two-component PBE0, in a triple-zeta basis with spin–orbit core potentials on heavy atoms. A light degenerate radical has its first-order lowering instead, and a free F, Cl or Br atom has its hydride's shift plus that lowering (an atom's from the DFT code's built-in PBE atom)."}, "check_against_measurements": "This reaction counts as unchecked, as the check had too few cases like it. On 30 measured exchange enthalpies (nearly all the mean, per ligand, of replacing all of a centre's halides, methyls or hydrides with HF or water), ωB97M-V is off by a mean of 5 kJ/mol (11%), and passes the marks that were set beforehand.", "check_of_the_search": "Of 139 random reactions that were searched again, with 2.5 times the effort and other random starts, 0 of 263 species and 2 of 32 saddles came out over 4 kJ/mol lower. The largest fall in a barrier was 41 kJ/mol (13%). The reaction enthalpies moved by a mean of 0.1 kJ/mol (0.04%). That leaves out 1 whose repeat hadn't ended.", "products_less_reactants": {"enthalpy_at_298_K_kJ_per_mol": {"ωB97M-V": 178.5, "PBE0-D3(BJ)": 178.8, "r²SCAN-D4": 184.7, "ωB97M(2)": 204.5, "CCSD(T)": 194.0}, "agreement": "The 5 values agree on its sign. They span 26 kJ/mol, or 15% of ωB97M-V's.", "its_parts_kJ_per_mol": {"ωB97M-V electronic energy": 167.5, "spin–orbit shift": -1.1, "PBE0-D3(BJ) zero-point energy": 18.2, "heating to 298 K": -6.1}, "PBE0-D3(BJ)_entropy_at_298_K_J_per_mol_K": 84, "ωB97M-V_Gibbs_energy_at_1_bar_kJ_per_mol": {"298 K": 154, "500 K": 134, "700 K": 116}, "D3(BJ)_dispersion's_part_of_PBE0's_value_kJ_per_mol": 22.7}, "barrier": {"path": "One step, in the reactant's spin, in which one molecule of the co-reactant binds to the centre, and passes a hydrogen to the leaving ligand's donor atom. No other mechanism was searched, and one may be faster. Oxidative addition followed by reductive elimination, a common path on a centre with d electrons to spare, wasn't searched.", "search": "It's the lowest found in 32 tries with the learned potential OrbMol-v2, refined in PBE0-D3(BJ). It was followed downhill to both sides in PBE0-D3(BJ) too. ", "check_against_measurements": "This kind of step is unchecked, as the check had no such case. A check on 9 measured activation energies (of β-hydride elimination from alkyls of B, Al and Ga, and of the decay of SiH4, Si2H6 and GeH4) missed its marks, as only 5 gave a saddle in PBE0. With ωB97M-V added for such saddles, 9 of the same cases give one, and ωB97M-V is off by a mean of 10 kJ/mol (6.3%), and most on Si2H6, whose saddle lies under its products. Its changes between like molecules are 83% off, and too few are clear for a verdict.", "notes": ["In enthalpy the saddle lies below the separate products, so parting those takes more than this barrier."], "from_the_separate_reactants_to_the_saddle_without_tunnelling": {"enthalpy_at_298_K_kJ_per_mol": {"ωB97M-V": 95.5, "PBE0-D3(BJ)": 87.2, "r²SCAN-D4": 87.0, "ωB97M(2)": 97.3, "CCSD(T)": 100.1}, "agreement": "The 5 values agree on its sign. They span 13 kJ/mol, or 14% of ωB97M-V's.", "its_parts_kJ_per_mol": {"ωB97M-V electronic energy": 89.8, "spin–orbit shift": -0.2, "PBE0-D3(BJ) zero-point energy": 14.6, "heating to 298 K": -8.7}, "PBE0-D3(BJ)_entropy_at_298_K_J_per_mol_K": -131, "ωB97M-V_Gibbs_energy_at_1_bar_kJ_per_mol": {"298 K": 135, "500 K": 161, "700 K": 188}, "D3(BJ)_dispersion's_part_of_PBE0's_value_kJ_per_mol": -6.0}, "saddle_in_PBE0-D3(BJ)": {"imaginary_wavenumber_cm⁻¹": 239, "breaking": [{"bond": "H–H", "length_Å": 0.858, "order": 0.63}, {"bond": "Ir–N", "length_Å": 2.581, "order": 0.08}], "forming": [{"bond": "N–H", "length_Å": 1.78, "order": 0.13}, {"bond": "Ir–H", "length_Å": 1.827, "order": 0.18}], "moving_hydrogen's_intrinsic_charge_e": 0.07, "centre's_intrinsic_charge_e": 0.52, "atoms_Å": "Ir 0.000 0.000 0.000; C -0.623 -3.872 -1.692; C -0.948 -3.781 -0.210; C -2.449 -3.895 0.023; N -0.452 -2.524 0.295; C -0.122 -2.292 1.539; C -0.096 -3.328 2.624; N 0.228 -1.027 1.778; C 0.671 -0.563 3.080; C -0.480 0.032 3.882; C 1.812 0.428 2.935; H -1.084 -3.038 -2.226; H -1.000 -4.803 -2.118; H 0.454 -3.831 -1.860; H -0.452 -4.627 0.288; H -2.841 -4.830 -0.383; H -2.687 -3.856 1.088; H -2.961 -3.062 -0.464; H -0.646 -2.984 3.500; H -0.538 -4.262 2.288; H 0.930 -3.530 2.938; H 1.058 -1.424 3.636; H -0.148 0.316 4.883; H -0.872 0.925 3.392; H -1.301 -0.681 3.981; H 1.490 1.310 2.379; H 2.164 0.751 3.917; H 2.648 -0.018 2.395; C -0.121 0.771 -1.679; O -0.185 1.236 -2.721; C -0.818 1.472 0.701; O -1.296 2.420 1.130; H 1.399 -0.974 -0.658; H 0.821 -1.594 -0.532"}}, "rates": {"method": "Transition-state theory for this one path, with no tunnelling or recrossing, for a free precursor molecule in 100 Pa of the co-reactant. It's capped where the step or its reverse would outrun the collisions of hard spheres 5 Å across. Oxidative addition followed by reductive elimination, a common path on a centre with d electrons to spare, wasn't searched. It's the forward rate alone, in the high-pressure limit, so a small molecule at a reactor's pressure can be far slower, and a surface far faster. The rates aren't checked against measurements, and an error of 10 kJ/mol changes one 8-fold at 300 °C. The methods share their entropies, whose error can be tenfold too, and isn't in the spread.", "200 °C": {"log10_of_the_rate_per_s": {"ωB97M-V": -8.5, "PBE0-D3(BJ)": -8.5, "r²SCAN-D4": -9.2, "ωB97M(2)": -11.4, "CCSD(T)": -10.2}, "spread_across_methods_in_powers_of_ten": 2.9, "in_ωB97M-V": {"set_by": "the products' parting", "ΔH_kJ_per_mol": 175, "log10_of_the_prefactor_of_exp(−ΔH/RT)_per_s": 10.8}}, "300 °C": {"log10_of_the_rate_per_s": {"ωB97M-V": -5.5, "PBE0-D3(BJ)": -5.1, "r²SCAN-D4": -5.6, "ωB97M(2)": -7.4, "CCSD(T)": -6.5}, "spread_across_methods_in_powers_of_ten": 2.3, "in_ωB97M-V": {"set_by": "the saddle", "ΔH_kJ_per_mol": 92, "log10_of_the_prefactor_of_exp(−ΔH/RT)_per_s": 2.9}}, "400 °C": {"log10_of_the_rate_per_s": {"ωB97M-V": -4.1, "PBE0-D3(BJ)": -3.5, "r²SCAN-D4": -3.5, "ωB97M(2)": -4.7, "CCSD(T)": -4.5}, "spread_across_methods_in_powers_of_ten": 1.2, "in_ωB97M-V": {"set_by": "the saddle", "ΔH_kJ_per_mol": 91, "log10_of_the_prefactor_of_exp(−ΔH/RT)_per_s": 2.9}}}, "species": [{"species": "Ir(iPr-amd)(CO)2", "name": "dicarbonyl(N,N'-diisopropylacetamidinato)iridium", "formula": "C10H17IrN2O2", "spin": "singlet", "spins_tried": ["singlet", "triplet"], "starts_relaxed": {"by the learned potential": 38, "by DFT, until clearly higher": 3}, "in_PBE0-D3(BJ)": {"bonds_to_the_centre": [{"ligand": "iPr-amd", "count": 1, "binds": "by 2 of its 2 possible donor atoms", "distances_Å": {"Ir–N": [2.07, 2.076]}, "sum_of_those_bonds'_orders": 0.81, "ligand's_intrinsic_charge_e": -0.3}, {"ligand": "CO", "count": 2, "distances_Å": {"Ir–C": 1.84}, "bond_order": 1.14, "relaxed_force_constant_N_per_m": 437, "ligand's_intrinsic_charge_e": -0.09}], "angles_degrees": {"C–Ir–C": [90], "C–Ir–N": [104, 166], "N–Ir–N": [63]}, "centre's_charge_e": {"intrinsic": 0.49, "Bader": 0.75}, "dipole_moment_D": 5.12, "highest_filled_level_eV": -5.89, "orbital_gap_eV": 4.55, "zero_point_energy_kJ_per_mol": 688.9, "entropy_at_298_K_J_per_mol_K": 584, "strongest_harmonic_infrared_bands_[cm⁻¹,km/mol]": [[1564, 306], [1587, 133], [2075, 1098], [2144, 750], [3134, 102]], "atoms_Å": "Ir 0.000 0.000 0.000; C 0.669 -3.340 -1.664; C -0.318 -3.233 -0.510; C -1.753 -3.225 -1.010; N -0.062 -2.051 0.273; C 0.542 -2.008 1.452; C 0.959 -3.210 2.229; N 0.709 -0.744 1.804; C 1.361 -0.228 2.980; C 0.467 0.795 3.663; C 2.715 0.370 2.623; H 0.578 -2.470 -2.318; H 0.479 -4.236 -2.260; H 1.697 -3.377 -1.298; H -0.188 -4.110 0.135; H -1.967 -4.125 -1.589; H -2.454 -3.169 -0.177; H -1.926 -2.360 -1.654; H 1.380 -2.942 3.193; H 0.103 -3.867 2.393; H 1.706 -3.777 1.670; H 1.525 -1.052 3.682; H 0.942 1.181 4.566; H 0.273 1.638 2.996; H -0.493 0.352 3.933; H 2.590 1.185 1.906; H 3.210 0.769 3.510; H 3.364 -0.380 2.168; C -0.691 0.239 -1.688; O -1.120 0.360 -2.743; C 0.242 1.818 0.148; O 0.410 2.945 0.262"}}, {"species": "H2", "name": "hydrogen", "formula": "H2", "smiles": "[H][H]", "spin": "singlet"}, {"species": "IrH(CO)2", "name": "dicarbonylhydridoiridium", "formula": "C2HIrO2", "spin": "singlet", "spins_tried": ["singlet", "triplet"], "starts_relaxed": {"by the learned potential": 22, "by DFT, until clearly higher": 12}, "in_PBE0-D3(BJ)": {"bonds_to_the_centre": [{"ligand": "H", "count": 1, "distances_Å": {"Ir–H": 1.532}, "bond_order": 0.92, "relaxed_force_constant_N_per_m": 354, "ligand's_intrinsic_charge_e": 0.03}, {"ligand": "CO", "count": 2, "distances_Å": {"Ir–C": 1.883}, "bond_order": 0.99, "relaxed_force_constant_N_per_m": 315, "ligand's_intrinsic_charge_e": -0.09}], "angles_degrees": {"C–Ir–C": [151], "C–Ir–H": [86]}, "centre's_charge_e": {"intrinsic": 0.15, "Bader": 0.32}, "dipole_moment_D": 1.38, "highest_filled_level_eV": -6.93, "orbital_gap_eV": 3.9, "zero_point_energy_kJ_per_mol": 64.1, "entropy_at_298_K_J_per_mol_K": 331, "strongest_harmonic_infrared_bands_[cm⁻¹,km/mol]": [[225, 9], [449, 90], [621, 12], [2084, 2052], [2175, 106]], "atoms_Å": "Ir 0.000 0.000 0.000; H 0.226 -1.398 -0.582; C -1.836 -0.409 -0.095; O -2.920 -0.657 -0.347; C 1.637 0.451 -0.815; O 2.534 0.694 -1.476"}}, {"species": "HiPr-amd", "name": "N,N'-diisopropylacetamidine", "formula": "C8H18N2", "smiles": "CC(=NC(C)C)NC(C)C", "spin": "singlet"}], "run_times": ["search over shapes, conformers and spins, with the learned potential OrbMol-v2, 4 runs (2 to 32 atoms): 10 to 304 s each on 4 vCPUs (AMD EPYC).", "PBE0-D3(BJ) relaxations and vibrations, in the DFT code, 2 runs (28 to 32 atoms): 95 to 1,221 s each on 16 vCPUs (AMD EPYC).", "single points in four functionals, with PBE0's charges and bond orders, in the DFT code, 3 runs (28 to 34 atoms): 60 to 343 s each on 16 vCPUs (AMD EPYC).", "PBE0-D3(BJ) relaxations and vibrations, in the DFT code, 2 runs (2 to 6 atoms): 3 to 1,469 s each on 4 vCPUs (AMD EPYC).", "single points in four functionals, with PBE0's charges and bond orders, in the DFT code, 2 runs (2 to 6 atoms): 10 to 126 s each on 4 vCPUs (AMD EPYC).", "PBE0 single points without and with spin–orbit coupling, in the DFT code, 2 runs (32 to 34 atoms): 28 to 29 s each on 16 vCPUs (AMD EPYC).", "CCSD(T) in a triple-zeta basis, and MP2 in a quadruple-zeta one, in the DFT code, 2 runs (28 to 32 atoms): 29 to 92 s each on one H200.", "PBE0 single points without and with spin–orbit coupling, in the DFT code, 2 runs (2 to 6 atoms): 3 to 8 s each on 4 vCPUs (AMD EPYC).", "CCSD(T) in a triple-zeta basis, and MP2 in a quadruple-zeta one, in the DFT code (2 atoms): 3 s on 4 vCPUs (AMD EPYC).", "CCSD(T) in a triple-zeta basis, and MP2 in a quadruple-zeta one, in the DFT code (6 atoms): 34 s on 8 vCPUs (AMD EPYC).", "PBE0 single points without and with spin–orbit coupling, in the DFT code (28 atoms): 14 s on 8 vCPUs (AMD EPYC).", "search for the saddle point, with the learned potential OrbMol-v2 (34 atoms): 933 s on 4 vCPUs (AMD EPYC).", "PBE0-D3(BJ) saddle search and vibrations, in the DFT code (34 atoms): 1,223 s on 16 vCPUs (AMD EPYC).", "CCSD(T) in a triple-zeta basis, and MP2 in a quadruple-zeta one, in the DFT code (34 atoms): 151 s on one H100."]}